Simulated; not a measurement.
{"property": "core-level binding energies and their shifts (XPS)", "surface": "bare InAs(110)", "species": "What this step leaves on the surface.", "step": "Dissociative adsorption, on bare InAs(110): TiCl₄ dissociates at its bond to Cl", "equation": "TiCl₄ → TiCl₃* + Cl*", "notation": "A star marks what is bound to the surface.", "molecules": ["TiCl₄, titanium tetrachloride"], "structure_from": "r²SCAN+rVV10 in our DFT code relaxed it, after a search with a learned potential. In that functional the step's energy is -1.08 eV, where a negative one is downhill. That doesn't show that the step occurs, and the product may have lower forms.", "series": ["Core levels after a step on several surfaces: TiCl₄ dissociates at its bond to Cl, changing the surface", "Core levels after a step on bare InAs(110): MCl₄ dissociates at its bond to Cl, changing the central atom M", "Core levels after a step on bare InAs(110): TiL₄ dissociates at its bond to L, changing the ligand L"], "slab": "The slab was cut from the bulk crystal, with 5 atomic layers and a bare, relaxed back. The lowest 2 are held. Here its cell has 30 In, 30 As, Ti and 4 Cl in all, on 1.57 nm², which makes 0.64 of the added species per nm².", "definition": "A binding energy is the energy that takes one electron out of that atom's core shell, with the other electrons relaxed and the nuclei held, as in the main line of an X-ray photoelectron spectrum (XPS). It counts from the clean face's vacuum level, with the substrate's own lines held where they are on the clean face, as spectra are aligned in practice. A measured spectrum counts from the sample's Fermi level, and so lies several eV lower, so it's the distances between the lines here, the substrate's included, that compare with one. A shift is this line less the other, so that a positive one is a higher binding energy. Its initial-state part is the change in the depth of the shell's Kohn–Sham level without a hole, and its final-state part is the rest, which is negative where the hole is better screened. Satellites, multiplets and vibrations are left out.", "method": "Plane-wave PAW DFT in VASP 6.6.1, in r²SCAN, HSE06 and PBEsol, all on that one structure, with a cutoff of 450 eV, real-space projectors, Gaussian smearing of 0.05 eV, a shifted 2×2 mesh, and the Coulomb kernel cut off across the vacuum. The PAW files are In_d, As_GW, Ti_sv and Cl_GW. Each energy is the difference of two self-consistent total energies, with and without the hole (ΔSCF). The hole is spherical and has no spin, and the rest of the core is frozen. The runs have no spin. The electron leaves the slab. Our own classical correction turns the thin slab, with a hole in every cell, into a thick solid with one hole. It treats the hole as a charge in a layered dielectric (after Komsa and Pasquarello, Phys. Rev. Lett. 110, 095505, 2013), whose permittivity is the slab's own answer to a field in r²SCAN. With a hole the bands' fillings are held, with few or no empty bands, so VASP's warnings of too few bands and of their order are expected. The energy is minimised until a step gains under 3 meV, or for at most 16 steps (twice, if those still gain over 30), in PBEsol from the ground state's orbitals, and then in each other functional from the last one's. That aims at the state which grows out of the ground state, though where the hole pulls an empty level down, electrons can drift into it. HSE06 took one point of that mesh, plus r²SCAN's change from there to the whole mesh. Charges are Bader's, from critic2, and count the hole's own. They're only a rough guide to a shift, since a hole makes its atom's basin swell, and the border between two atoms of one element moves easily. So a species' gain of Bader electrons overstates what the hole draws from the slab, most of all where its atom is bonded to the surface. A bond here is a distance within about 0.4 Å of the sum of two covalent radii.", "scale": "The calculation gives only differences, so each functional is made to match one measured line of each element, which no shift depends on: Ti 2p3/2 at 453.8 eV from the Fermi level in titanium (as given by the X-Ray Data Booklet), with HSE06 made to match r²SCAN on TiCl4 gas instead; Cl 2p3/2 at 207.39 eV in HCl gas (as given by Beach, 1985); In 3d5/2 at 443.9 eV from the Fermi level in indium (as given by the X-Ray Data Booklet), with HSE06 made to match r²SCAN on InMe3 gas instead; As 3d5/2 at 41.7 eV from the Fermi level in arsenic (as given by the X-Ray Data Booklet), with HSE06 made to match r²SCAN on AsH3 gas instead. ", "known_errors": "Our lab check was on bare and ended faces of Si, Ge, diamond and SiC, small organic molecules on Si and Ge, and bare III–V faces. r²SCAN missed 31 measured shifts between two lines of one element in one sample by 0.12 eV on average, or 25% of their mean size (HSE06 by 0.12 eV and PBEsol by 0.14 eV), and by 0.6 at most, and had the right sign in 24 of the 25 of 0.2 eV or more. It missed 6 distances between lines of unlike elements by 0.17 eV on average, or 0.06% (HSE06 by 0.16 eV and PBEsol by 0.24 eV), and by 0.3 at most. In a change of those from one species or surface to another it missed by 0.23 eV, or 25% of the changes' mean size. That met our own marks. It had no case like this one, with such a species on this sort of substrate, so these values' errors may be larger. A transition metal's own line in a compound is less sure: r²SCAN missed 6 measured shifts of Ti, Cr, Fe and Co between gases by 0.45 eV on average, or 18% (HSE06 by 0.30 eV). The scale of Ti, In and As is set in a metallic crystal, and carries over to other materials less well. On such scales r²SCAN's binding energies of gases were off from measurements by -0.1 to +0.1 eV for Sn, -1.2 to -0.3 eV for Ti, -1.1 to -0.3 eV for Cr, +0.3 to +0.4 eV for Fe and +0.2 to +0.9 eV for Co (at most 0.3%), and no other element was tested. A distance between such a line and another element's has that error too, and shifts between like compounds should be surer. On the molecules by which we chose the PAW files, r²SCAN's shifts differed on average from those of all-electron PySCF, whose whole core relaxes, by 0.09 eV for Ti (3%; 3 molecules; 0.10 eV in the final-state part alone), 0.09 eV for Cl (3%; 7 molecules; 0.03 eV in the final-state part alone), 0.04 eV for In (2%; 3 molecules; 0.08 eV in the final-state part alone) and 0.07 eV for As (3%; 3 molecules; 0.03 eV in the final-state part alone). In tests on a few insulators and semiconductors, a line moved by 0.03 eV on average and 0.16 at most with the holes twice as far apart, at the same coverage (21 holes, in PBEsol); by 0.03 eV on average and 0.10 at most with a thicker slab (9 holes, in PBEsol); by 0.01 eV on average and 0.08 at most with a finer k-mesh (15 holes, in PBEsol); by 0.03 eV on average and 0.13 at most with a cutoff of 600 eV and exact projectors (9 holes, in r²SCAN). Between our thin slabs of one compound, the distance of the substrate's own lines from each other varies by up to about 0.4 eV (0.7 in SrTiO₃). No shift of a surface species from a free molecule was checked against measurements, and such a one also has the error of the face's vacuum level. The lines are for this coverage, and include the field of the species in the other cells. In three PBEsol tests outside metals, a quarter of the coverage moved a line by 0.14 to 0.37 eV, or 14 to 27% of the species' change to the vacuum level. A line also depends on its structure: bonds 0.02 Å shorter moved one molecule's Hf 4f by 0.22 eV.", "substrate": {"about": "Its own lines are of a hole on one atom near the clean slab's middle, which is only 5 Å under its outermost atoms, moved by their initial-state shifts to the mean of that element's atoms there.", "binding_energy_eV": {"In 3d5/2": {"r²SCAN": 449.02, "HSE06": 448.98, "PBEsol": 448.92}, "As 3d5/2": {"r²SCAN": 45.34, "HSE06": 45.39, "PBEsol": 45.45}}, "electronic_permittivity_in_the_slab's_middle_in_r²SCAN": 12.3, "change_of_the_vacuum_level_from_the_clean_face's_in_r²SCAN_eV": 0.33}, "lines": [{"line": "Ti 2p3/2", "atom": "Ti1", "which_is": "Ti in Cl3Ti, bonded to 3 Cl, and to As of the surface", "atoms_like_it_with_itself": 1, "bond_lengths_ang": {"Cl": [2.17, 2.22, 2.23], "surface As": [2.43]}, "height_over_the_clean_face's_outermost_heavy_atom_ang": 1.5, "doubt": "Its energy was slow to settle, probably as electrons drifted into a level that the hole pulls down. So every functional's value may include some or all of that transfer, and a measured line may be split, or lie higher. ", "binding_energy_eV": {"r²SCAN": 461.1, "HSE06": 461.14, "PBEsol": 460.75}, "shifts": [{"from": "free TiCl4's Ti bonded to 4 Cl", "eV": {"r²SCAN": -3.86, "HSE06": -3.81, "PBEsol": -3.81}, "initial-state_part_in_r²SCAN_eV": -0.68, "final-state_part_in_r²SCAN_eV": -3.18}], "in_r²SCAN": {"bader_charge_without_and_with_the_hole_e": [1.8, 1.47], "species'_gain_of_bader_electrons_with_the_hole": 0.96, "correction_for_the_hole's_images_already_included_eV": 1.87}}, {"line": "Cl 2p3/2", "atom": "Cl2", "which_is": "Cl, bonded to In of the surface", "atoms_like_it_with_itself": 1, "bond_lengths_ang": {"surface In": [2.38]}, "height_over_the_clean_face's_outermost_heavy_atom_ang": 1.6, "binding_energy_eV": {"r²SCAN": 202.38, "HSE06": 202.32, "PBEsol": 202.4}, "shifts": [{"from": "free TiCl4's Cl bonded to Ti", "eV": {"r²SCAN": -3.65, "HSE06": -3.75, "PBEsol": -3.63}, "initial-state_part_in_r²SCAN_eV": -1.98, "final-state_part_in_r²SCAN_eV": -1.67}], "in_r²SCAN": {"bader_charge_without_and_with_the_hole_e": [-0.63, 0.05], "species'_gain_of_bader_electrons_with_the_hole": 0.25, "correction_for_the_hole's_images_already_included_eV": 2.11}}, {"line": "Cl 2p3/2", "atom": "Cl3", "which_is": "Cl in Cl3Ti, bonded to Ti", "atoms_like_it_with_itself": 3, "bond_lengths_ang": {"Ti": [2.22]}, "height_over_the_clean_face's_outermost_heavy_atom_ang": 1.4, "binding_energy_eV": {"r²SCAN": 204.22, "HSE06": 204.27, "PBEsol": 204.12}, "shifts": [{"from": "free TiCl4's Cl bonded to Ti", "eV": {"r²SCAN": -1.81, "HSE06": -1.8, "PBEsol": -1.91}, "initial-state_part_in_r²SCAN_eV": 0.1, "final-state_part_in_r²SCAN_eV": -1.91}], "in_r²SCAN": {"bader_charge_without_and_with_the_hole_e": [-0.58, 0.03], "species'_gain_of_bader_electrons_with_the_hole": 0.36, "range_of_the_like_atoms'_initial-state_shifts_from_this_one_eV": [-0.31, 0.02], "correction_for_the_hole's_images_already_included_eV": 2.08}}, {"line": "In 3d5/2", "atom": "In4", "which_is": "surface In bonded to 3 As, and to Cl of the species", "atoms_like_it_with_itself": 1, "bond_lengths_ang": {"As": [2.61, 2.62, 2.78], "species Cl": [2.38]}, "height_over_the_clean_face's_outermost_heavy_atom_ang": -0.3, "binding_energy_eV": {"r²SCAN": 449.12, "HSE06": 449.1, "PBEsol": 449.0}, "shifts": [{"from": "the substrate's own line", "eV": {"r²SCAN": 0.1, "HSE06": 0.12, "PBEsol": 0.09}, "initial-state_part_in_r²SCAN_eV": -0.17, "final-state_part_in_r²SCAN_eV": 0.27}], "in_r²SCAN": {"bader_charge_without_and_with_the_hole_e": [0.99, 1.12], "correction_for_the_hole's_images_already_included_eV": 1.97}}, {"line": "As 3d5/2", "atom": "As5", "which_is": "surface As bonded to 3 In, and to Ti of the species", "atoms_like_it_with_itself": 1, "bond_lengths_ang": {"In": [2.68, 2.69, 2.78], "species Ti": [2.43]}, "height_over_the_clean_face's_outermost_heavy_atom_ang": -0.4, "binding_energy_eV": {"r²SCAN": 45.64, "HSE06": 45.75, "PBEsol": 45.69}, "shifts": [{"from": "the substrate's own line", "eV": {"r²SCAN": 0.3, "HSE06": 0.36, "PBEsol": 0.24}, "initial-state_part_in_r²SCAN_eV": 0.12, "final-state_part_in_r²SCAN_eV": 0.18}], "in_r²SCAN": {"bader_charge_without_and_with_the_hole_e": [-0.89, -0.87], "correction_for_the_hole's_images_already_included_eV": 1.98}}], "agreement_of_the_functionals": {"shifts_whose_sign_they_agree_on": 4, "shifts_whose_sign_they_disagree_on": 0, "other_shifts_within_0.1_eV_of_zero_in_one_or_more": 1, "their_mean_span": "0.09 eV, or 5% of the shifts' mean size"}, "clean_face's_top_atoms'_binding_energies_in_r²SCAN_eV": ["As bonded to 3 In, 0.0 Å deep: 45.21", "In bonded to 3 As, 0.7 Å deep: 449.32"], "structure": {"about": "In Å, with z along the outward normal. The atoms with lines are numbered, and the rest of the species and the slab's nearest atoms follow.", "cell_ang": [[12.903, 0.0, 0.0], [0.0, 12.165, 0.0], [0.0, 0.0, 23.0]], "atoms": ["Ti1 0.00 0.00 0.00", "Cl2 -2.03 -4.34 0.04", "Cl3 -1.83 1.26 -0.09", "In4 -2.46 -2.96 -1.86", "As5 -0.08 -1.51 -1.91", "Cl 0.03 -1.28 1.75", "Cl 1.82 1.28 -0.12", "As -4.38 -1.24 -1.49", "As -2.22 -4.53 -3.95", "In 2.31 -2.65 -2.27", "In -0.07 0.13 -4.04", "In 2.07 3.44 -2.18", "In -2.19 3.46 -2.14"]}, "run_times": ["the ground state of a slab in VASP, in PBEsol and then r²SCAN, with its answer to a field (65 atoms): 822 s on 16 vCPUs (Intel Xeon).", "the ground state of a slab in VASP, in PBEsol and then r²SCAN and then HSE06 (65 atoms): 1,739 s on 16 vCPUs (Intel Xeon).", "a core hole of a slab in VASP, in PBEsol and then r²SCAN, 5 runs (65 atoms): 433 to 589 s each on 16 vCPUs (AMD EPYC, Intel Xeon).", "a core hole of a slab in VASP, in PBEsol and then r²SCAN and then HSE06, 5 runs (65 atoms): 1,324 to 2,409 s each on 16 vCPUs (AMD EPYC).", "a core hole of a slab in VASP, in r²SCAN (65 atoms): 640 s on 16 vCPUs (Intel Xeon).", "a core hole of a slab in VASP, in r²SCAN and then HSE06 (65 atoms): 1,836 s on 16 vCPUs (Intel Xeon)."]}